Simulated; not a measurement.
{"material": "amorphous SiO₂/largely crystalline HfO₂ with an oxide layer of 75% Pm and 25% Eu", "family": "dipole layers between amorphous silica and largely crystalline hafnia", "design": {"dopant": "Eu", "codopant": "Pm", "share": 75}, "added_cations_1e14_per_cm2": {"Eu": 1.81, "Pm": 5.44}, "method": "Learned potentials made this structure. NEP89 quenched the two films, and PET-MAD relaxed them, and then, with every mass set to 25 u, melted the middle of the stack at 5000 K, held it at 3200 K for 4.5 ps, cooled it to 1400 K in 9 ps and then to 100 K, and relaxed it. r²SCAN in VASP at 420 eV (PAW, Γ point, dipole correction) then relaxed it for up to 12 steps, towards 0.12 eV/Å. Atoms tagged 0 stayed where the potentials put them, and those tagged 2 moved as one body. A threshold shift is the vacuum step of a blank, which is the same stack with a layer of HfO₂, less this stack's. The learned potential is poor for open 4f shells, so it melted Y in place of Eu, and only the DFT relaxation tells the two apart. There Eu is trivalent, with its 4f electrons held in the core, so their levels are left out of the gap. The learned potential is poor for open 4f shells, so it melted La in place of Pm, and only the DFT relaxation tells the two apart. There Pm is trivalent, with its 4f electrons held in the core, so their levels are left out of the gap. Our DFT code has no PAW file of Eu, Gd or Yb with 4f in the core, so VASP calculated these cells. The undoped ones are our DFT code's.", "check_against_measurements": "This method missed its check: for six elements, differences between mean shifts were 0.32 V off, where 0.25 was allowed and predicting no change gives 0.44. That supports a large change's direction, and not its size. The other quantities are unchecked. No measured shift was compared for Eu. No measured shift was compared for Pm.", "limits": "There is no silicon channel, gate metal or fixed charge, and the layer was put at the interface by hand. The potentials have no explicit long-range electrostatics. PET-MAD's energies favour large dipoles more than r²SCAN's do, so it probably exaggerates differences between layers. The slab's free faces can set its gap. The melt's height is fixed by an assumed volume for each oxide, which the added thickness mostly repeats.", "note": "This is one small glass. Its step scatters from glass to glass by 0.6 to 1.2 V, depending on the layer, so only the mean of many is a prediction. A state's shares are of its weight inside VASP's PAW spheres, and another division would give other shares.", "caution": "Some of these results are doubtful; see the notes after them.", "zero_of_the_shifts": "The blank only adds HfO₂ to HfO₂, which should shift nothing, yet its vacuum step lies 0.26 ± 0.05 V from that of the stack with no layer, for an unknown cause. So the zero of these shifts is unsure by about that much, and those from the blank were mostly more negative than the measured ones.", "threshold_shift_of_all_cells_V": {"mean": -0.5, "standard_error": 0.063, "cells": 128, "mean_from_the_stack_with_no_layer": -0.236}, "r2SCAN": {"vacuum_step_hafnia_less_silica_eV": -0.626, "slab_gap_eV": 4.24, "highest_filled_state_shares": {"O": 0.9, "Si": 0.0, "Hf": 0.07, "Eu": 0.04, "Pm": 0.0}, "lowest_empty_state_shares": {"O": 0.29, "Si": 0.07, "Hf": 0.12, "Eu": 0.05, "Pm": 0.46}, "threshold_shift_V": -1.054, "largest_force_left_eV_per_angstrom": 0.258, "dopants": {"Eu": {"effective_coordination_number": 5.42, "oxygen_bond_angstrom": 2.317, "share_of_its_oxygens_on_Si": 0.67, "share_of_its_oxygens_on_Hf": 0.5}, "Pm": {"effective_coordination_number": 5.13, "oxygen_bond_angstrom": 2.344, "share_of_its_oxygens_on_Si": 0.7, "share_of_its_oxygens_on_Hf": 0.44}}, "Si_O_Si_bridges": 36, "oxygens_on_one_Si": 25, "O_O_bonds": 0}, "structure_from_the_learned_potentials": {"cell_angstrom": [10.5, 10.5, 30.0], "elements": "O O Si O O Si O Si Si O O O Si O O O O O O O O O O Si O O O O O Si Si O Si Si O O O O Si O O O O Si Si O Si Si Si O O Si Si O Si O O O Si O O O Si O Si O O Si O O O Si O O Hf O O O Hf O Hf O O O O O O Hf O O Hf O O O O O Hf O Hf O Hf O Hf O Hf Hf O Hf Hf Hf O Hf O O Hf O O Hf O Hf O Hf O O O O O O O O Hf Hf O Hf O O O O Hf O Hf O O O O Eu Pm O O O Pm Pm O O Eu O O Pm Pm O O O O Pm", "tags": "10111001000001111011110001100110010111100010001010000010110100100001101012122121121112211211112112221122221222212121212211221221111211122221121211111111111111111111", "positions_angstrom": [[6.741, 6.652, 11.219], [4.267, 9.809, 9.066], [3.187, 0.843, 14.366], [3.081, 2.422, 14.175], [4.245, 0.458, 15.529], [1.011, 0.326, 7.019], [6.202, 9.382, 7.145], [7.546, 9.409, 16.981], [4.406, 6.244, 7.487], [1.91, 1.123, 5.917], [3.037, 5.492, 7.878], [6.726, 3.792, 5.458], [10.164, 8.204, 6.906], [1.148, 6.596, 10.28], [3.973, 3.308, 16.64], [4.672, 4.454, 14.213], [8.858, 3.345, 11.647], [7.624, 4.59, 7.876], [0.268, 1.027, 12.937], [9.648, 7.259, 13.635], [4.13, 7.619, 16.763], [2.457, 1.256, 10.297], [8.337, 10.475, 8.136], [10.288, 6.881, 9.447], [7.386, 8.302, 9.184], [1.825, 4.09, 9.627], [2.561, 9.276, 10.871], [5.408, 3.419, 7.739], [9.9, 5.67, 8.441], [6.402, 4.24, 14.821], [3.287, 9.045, 12.363], [10.489, 1.35, 7.724], [3.357, 1.663, 6.444], [1.91, 5.247, 10.875], [8.288, 2.269, 6.804], [9.894, 9.677, 14.368], [3.393, 5.545, 11.318], [9.895, 3.693, 17.419], [7.664, 7.808, 10.706], [9.252, 4.658, 5.954], [2.946, 2.609, 7.725], [0.332, 9.541, 6.293], [2.12, 8.357, 13.188], [2.288, 4.052, 8.053], [7.985, 3.82, 6.486], [8.599, 2.178, 9.44], [7.685, 2.68, 10.775], [4.647, 9.438, 7.525], [2.81, 10.358, 9.627], [0.233, 6.815, 6.271], [1.908, 10.267, 8.243], [6.268, 4.406, 8.729], [8.918, 1.454, 8.042], [4.84, 5.424, 6.122], [0.18, 0.621, 14.529], [10.433, 8.205, 8.52], [7.358, 8.189, 15.864], [6.564, 3.745, 10.168], [7.622, 9.087, 7.799], [9.234, 7.187, 10.639], [4.16, 0.255, 6.672], [5.475, 5.844, 8.696], [3.48, 3.75, 15.095], [4.175, 7.852, 7.278], [10.364, 5.351, 6.909], [8.543, 8.26, 6.746], [1.026, 4.237, 7.052], [8.977, 4.76, 16.589], [6.159, 2.667, 15.28], [4.233, 2.712, 5.528], [6.93, 1.468, 11.529], [5.255, 3.833, 6.143], [8.183, 4.119, 15.328], [6.7, 0.745, 24.482], [7.036, 2.275, 20.262], [6.703, 4.244, 24.492], [1.449, 0.743, 24.483], [8.147, 5.451, 17.795], [2.744, 9.485, 24.114], [0.122, 0.788, 21.019], [5.942, 6.975, 17.049], [9.47, 2.492, 22.723], [0.638, 7.684, 20.956], [2.802, 3.109, 19.306], [10.104, 1.493, 15.695], [9.141, 7.744, 24.535], [6.748, 5.991, 22.53], [5.396, 1.65, 16.872], [5.158, 4.32, 20.837], [6.745, 9.494, 22.525], [1.475, 5.957, 20.375], [9.686, 9.341, 19.549], [5.468, 8.02, 20.783], [9.906, 5.916, 15.869], [6.749, 2.501, 22.528], [0.417, 4.206, 20.792], [9.699, 8.007, 15.584], [1.497, 5.989, 22.53], [2.747, 2.488, 24.116], [6.701, 7.746, 24.484], [6.536, 6.114, 20.451], [5.602, 5.876, 18.669], [7.996, 9.491, 24.109], [4.217, 9.487, 22.723], [0.083, 0.742, 23.009], [7.997, 2.49, 24.113], [7.619, 0.511, 19.501], [7.997, 5.991, 24.115], [2.745, 5.986, 24.118], [0.082, 7.741, 23.009], [3.89, 7.738, 24.54], [4.354, 9.88, 20.094], [3.895, 4.237, 24.542], [1.124, 0.751, 18.687], [5.331, 7.739, 23.012], [2.996, 5.735, 19.135], [4.219, 5.989, 22.73], [7.895, 9.135, 20.188], [1.448, 7.738, 24.485], [0.086, 4.242, 23.013], [2.676, 8.832, 19.328], [1.03, 9.576, 20.306], [9.141, 0.739, 24.534], [9.468, 9.493, 22.717], [8.972, 2.548, 19.492], [3.889, 0.733, 24.536], [1.499, 2.498, 22.529], [1.007, 8.079, 16.319], [7.656, 4.393, 20.428], [6.914, 8.65, 18.305], [4.386, 4.18, 19.014], [5.336, 4.241, 23.017], [0.289, 5.942, 18.822], [1.618, 2.033, 20.379], [4.53, 0.167, 18.268], [4.222, 2.491, 22.729], [1.495, 9.489, 22.526], [9.145, 4.24, 24.536], [5.331, 0.739, 23.01], [5.508, 0.833, 20.924], [9.319, 4.521, 19.302], [1.452, 4.241, 24.491], [6.123, 5.486, 15.863], [9.469, 5.991, 22.726], [4.766, 8.377, 12.418], [9.64, 1.164, 17.881], [1.824, 5.997, 16.96], [1.779, 0.23, 14.912], [3.684, 0.091, 12.978], [6.906, 4.82, 13.347], [9.286, 4.994, 13.355], [6.357, 10.324, 12.859], [2.792, 0.492, 20.77], [8.156, 7.146, 20.337], [5.146, 5.985, 12.463], [7.836, 9.073, 11.722], [6.93, 0.339, 16.603], [0.068, 8.783, 12.29], [0.606, 2.366, 11.092], [9.158, 9.527, 16.982], [2.204, 4.697, 15.194], [0.931, 4.526, 11.95], [5.895, 2.725, 18.588], [2.746, 9.568, 17.071]]}, "structure_after_r2SCAN": {"cell_angstrom": [10.5, 10.5, 30.0], "elements": "O O Si O O Si O Si Si O O O Si O O O O O O O O O O Si O O O O O Si Si O Si Si O O O O Si O O O O Si Si O Si Si Si O O Si Si O Si O O O Si O O O Si O Si O O Si O O O Si O O Hf O O O Hf O Hf O O O O O O Hf O O Hf O O O O O Hf O Hf O Hf O Hf O Hf Hf O Hf Hf Hf O Hf O O Hf O O Hf O Hf O Hf O O O O O O O O Hf Hf O Hf O O O O Hf O Hf O O O O Eu Pm O O O Pm Pm O O Eu O O Pm Pm O O O O Pm", "tags": "10111001000001111011110001100110010111100010001010000010110100100001101012122121121112211211112112221122221222212121212211221221111211122221121211111111111111111111", "positions_angstrom": [[6.756, 6.691, 11.222], [4.267, 9.809, 9.066], [2.945, 0.917, 14.075], [2.697, 2.483, 13.91], [3.988, 0.579, 15.252], [1.011, 0.326, 7.019], [6.202, 9.382, 7.145], [7.343, 9.23, 16.324], [4.406, 6.244, 7.487], [1.91, 1.123, 5.917], [3.037, 5.492, 7.878], [6.726, 3.792, 5.458], [10.164, 8.204, 6.906], [1.13, 6.593, 10.296], [4.027, 3.178, 16.232], [4.751, 3.987, 13.736], [8.944, 3.293, 11.561], [7.624, 4.59, 7.876], [0.229, 0.832, 12.537], [9.721, 7.207, 13.31], [3.977, 7.577, 16.211], [2.419, 1.279, 10.254], [8.337, 10.475, 8.136], [10.288, 6.881, 9.447], [7.386, 8.302, 9.184], [1.812, 4.09, 9.618], [2.501, 9.244, 10.785], [5.408, 3.419, 7.739], [9.9, 5.67, 8.441], [6.431, 4.033, 14.392], [3.258, 9.077, 12.276], [10.489, 1.35, 7.724], [3.357, 1.663, 6.444], [1.894, 5.234, 10.879], [8.288, 2.269, 6.804], [9.818, 9.575, 14.026], [3.373, 5.56, 11.29], [9.839, 3.536, 16.982], [7.659, 7.871, 10.725], [9.252, 4.658, 5.954], [2.946, 2.609, 7.725], [0.332, 9.541, 6.293], [2.098, 8.365, 13.098], [2.288, 4.052, 8.053], [7.985, 3.82, 6.486], [8.599, 2.178, 9.44], [7.676, 2.659, 10.791], [4.647, 9.438, 7.525], [2.802, 10.378, 9.613], [0.233, 6.815, 6.271], [1.908, 10.267, 8.243], [6.268, 4.406, 8.729], [8.918, 1.454, 8.042], [4.84, 5.424, 6.122], [0.012, 0.547, 14.142], [10.433, 8.205, 8.52], [7.328, 7.894, 15.324], [6.585, 3.731, 10.148], [7.622, 9.087, 7.799], [9.229, 7.224, 10.614], [4.16, 0.255, 6.672], [5.475, 5.844, 8.696], [3.493, 3.692, 14.731], [4.175, 7.852, 7.278], [10.364, 5.351, 6.909], [8.543, 8.26, 6.746], [1.026, 4.237, 7.052], [9.016, 4.693, 16.174], [6.322, 2.484, 14.984], [4.233, 2.712, 5.528], [6.924, 1.483, 11.576], [5.255, 3.833, 6.143], [8.158, 4.143, 14.922], [6.703, 0.636, 23.85], [6.995, 2.174, 19.655], [6.706, 4.135, 23.86], [1.452, 0.634, 23.851], [8.156, 5.379, 17.356], [2.747, 9.376, 23.482], [0.156, 0.72, 20.392], [5.774, 6.882, 16.469], [9.473, 2.384, 22.091], [0.572, 7.571, 20.321], [2.72, 3.097, 18.764], [9.807, 1.462, 15.192], [9.144, 7.636, 23.903], [6.751, 5.882, 21.899], [5.394, 1.476, 16.452], [5.125, 4.234, 20.226], [6.748, 9.386, 21.893], [1.463, 5.858, 19.773], [9.532, 9.405, 19.052], [5.408, 7.897, 20.188], [9.999, 5.801, 15.453], [6.752, 2.392, 21.897], [0.399, 4.131, 20.233], [9.644, 7.9, 15.201], [1.5, 5.88, 21.899], [2.75, 2.38, 23.485], [6.704, 7.637, 23.852], [6.538, 6.007, 19.817], [5.548, 5.771, 18.07], [7.999, 9.382, 23.477], [4.22, 9.378, 22.091], [0.086, 0.634, 22.377], [8.0, 2.382, 23.481], [7.458, 0.471, 18.496], [8.0, 5.882, 23.484], [2.748, 5.877, 23.486], [0.085, 7.632, 22.378], [3.893, 7.63, 23.909], [4.305, 9.678, 19.548], [3.898, 4.128, 23.911], [1.206, 0.5, 18.098], [5.334, 7.63, 22.381], [2.969, 5.687, 18.508], [4.222, 5.88, 22.098], [7.689, 9.142, 19.546], [1.452, 7.629, 23.854], [0.089, 4.133, 22.381], [2.637, 8.696, 18.792], [0.952, 9.459, 19.697], [9.144, 0.63, 23.902], [9.471, 9.384, 22.086], [8.93, 2.395, 19.098], [3.892, 0.624, 23.904], [1.502, 2.39, 21.898], [0.888, 8.153, 16.045], [7.626, 4.311, 19.847], [6.669, 8.55, 17.674], [4.327, 4.102, 18.402], [5.339, 4.132, 22.385], [0.274, 5.799, 18.256], [1.708, 1.879, 19.838], [4.507, 0.03, 17.773], [4.225, 2.382, 22.098], [1.498, 9.381, 21.895], [9.148, 4.131, 23.905], [5.334, 0.63, 22.379], [5.646, 0.584, 20.3], [9.336, 4.356, 18.817], [1.455, 4.132, 23.859], [5.947, 5.408, 15.244], [9.472, 5.883, 22.095], [4.766, 8.492, 12.387], [9.573, 0.994, 17.436], [1.831, 6.167, 16.493], [1.583, 0.235, 14.661], [3.554, 0.165, 12.765], [6.923, 4.616, 12.924], [9.196, 5.05, 13.036], [6.365, 10.333, 12.922], [2.854, 0.38, 20.232], [8.036, 7.22, 19.71], [5.128, 6.028, 12.489], [7.848, 9.134, 11.72], [6.555, -0.08, 15.584], [0.126, 8.773, 12.064], [0.584, 2.407, 10.983], [8.921, 9.448, 16.474], [2.519, 4.934, 14.848], [0.886, 4.489, 11.911], [5.835, 2.662, 18.08], [2.668, 9.588, 16.618]]}, "notes_on_the_results": {"known_limit": "Where our DFT code holds a lanthanide's 4f shell in the core, it uses pslibrary's PAW files with an added f projector. That projector was set by agreement with VASP, so a repeat in VASP isn't wholly independent. "}, "run_times": ["melt and quench of 2 cells with the learned potential PET-MAD, 64 runs (164 atoms): 1,916 to 7,999 s each on 4 vCPUs (AMD EPYC, Intel Xeon).", "r²SCAN relaxation in VASP, 128 runs (164 atoms): 861 to 7,116 s each on 16 vCPUs (AMD EPYC, Intel Xeon).", "HSE06 single point in VASP, 4 runs (164 atoms): 1,146 to 2,007 s each on 16 vCPUs (AMD EPYC)."]}